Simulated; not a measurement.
{"formula": "Mg8V5O16", "space_group": "P1", "property": "refractive index and optical absorption", "method": {"name": "r²SCAN+U by independent particles, moved to HSE06's gap, without excitons, local fields, phonons or spin–orbit coupling", "program": "dft", "known_error": "We have no test on magnets, and in our tests on 54 other crystals with direct gaps over 1.2 eV, it missed the refractive index measured below the gap by 3% on average."}, "notes": ["HSE06 can hold up moments and open a false gap in a compound that is really a metal, as many with one d electron or a mixed valence are.", "The onsets share the error of HSE06's gap. In our tests on seven magnetic oxides of Ti or V, HSE06's gap was 0.9 to 2.2 eV wider than the measured one.", "The remaining notes are on the crystal's structure and ground state.", "In our tests on oxides, the gap in r²SCAN with a U missed measured ones by 0.5 eV on average, and was about as often too wide as too narrow.", "r²SCAN+U can choose the wrong magnetic order, or give one to a crystal that really has none."], "caution": "Some of these results are doubtful; see the notes after them.", "structure": {"cell": {"a": 5.954, "b": 5.962, "c": 10.108, "alpha": 73.96, "beta": 73.41, "gamma": 60.03}, "sites": [["Mg", "1a", 0, 0, 0], ["Mg", "1a", 0.0044, 0.4961, -0.0018], ["Mg", "1a", 0.2471, 0.2569, 0.2537], ["Mg", "1a", 0.3092, 0.3134, 0.5718], ["Mg", "1a", 0.4988, 0.5007, 1.0001], ["Mg", "1a", 0.5026, 0.9949, 0.0019], ["Mg", "1a", 0.6827, 0.6863, 0.4312], ["Mg", "1a", 0.7477, 0.7479, 0.747], ["V", "1a", -0.0041, 0.0006, 0.4975], ["V", "1a", 0.2422, 0.7433, 0.2563], ["V", "1a", 0.2612, 0.7476, 0.7459], ["V", "1a", 0.7363, 0.2589, 0.2487], ["V", "1a", 0.7473, 0.2571, 0.7514], ["O", "1a", 0.103, 0.1146, 0.6259], ["O", "1a", 0.128, 0.1206, 0.1256], ["O", "1a", 0.1118, 0.6636, 0.6261], ["O", "1a", 0.1408, 0.6276, 0.1256], ["O", "1a", 0.3324, 0.8933, 0.3754], ["O", "1a", 0.3762, 0.8554, 0.8775], ["O", "1a", 0.3895, 0.3712, 0.8752], ["O", "1a", 0.3649, 0.4, 0.3653], ["O", "1a", 0.6105, 0.6247, 0.6363], ["O", "1a", 0.622, 0.613, 0.127], ["O", "1a", 0.6201, 0.143, 0.1251], ["O", "1a", 0.6634, 0.1128, 0.6239], ["O", "1a", 0.8606, 0.3747, 0.8752], ["O", "1a", 0.8803, 0.8682, 0.8767], ["O", "1a", 0.8808, 0.3408, 0.3732], ["O", "1a", 0.8709, 0.9022, 0.3731]], "relaxed_in": "r²SCAN+U (U = 1 eV on V)", "starting_structure": "a calculated one from the Materials Project"}, "values": {"refractive_index_at_long_wavelengths": 2.02, "electronic_permittivity": 4.07, "refractive_index_at_589_nm": 2.28, "refractive_index_at_589_nm_by_polarisation": {"at 15° from a": 1.98, "at 53° from c": 2.02, "at 40° from c": 2.75}, "birefringence_at_long_wavelengths": 0.25, "birefringence_at_589_nm": 0.765, "abbe_number": null, "onset_of_direct_absorption_at_1_per_μm_eV": 1.98, "onset_above_band_gap_eV": 0.0, "onset_of_direct_absorption_at_10_per_μm_eV": 2.22, "direct_absorption_at_589_nm_per_μm": 2.2, "efficiency_of_an_ideal_solar_cell_0.5_μm_thick_by_direct_absorption_percent": 20.6}, "ground_state": {"method": "r²SCAN+U", "program": "dft", "energy_above_hull_meV_per_atom": 44, "magnetic_order": "antiferromagnetic", "kind_of_order_is_decided_in_this_method": false}, "notes_on_the_results": {"notes": ["Every transition is moved up by 1.25 eV, which makes the least direct gap 1.98 eV, as in HSE06. That is also its band gap.", "The transition across r²SCAN+U's least direct gap is weak: its Kane energy 2|p|²/m is 0.01 eV, as a mean over polarisations. No transition at that point up to 3.0 eV higher has a mean Kane energy of 1 eV.", "Some polarisation reaches 1 per μm at 1.98 eV, and at 2.19 eV all of them do, a spread of 0.21 eV. The first polarisation lies at 12° from c and the last at 35° from a, 89° apart.", "Up to 9 eV, the mean ε₂, smoothed, has peaks of 2.8 at 2.3 eV, 0.54 at 3.1 eV and 2.1 at 5.7 eV.", "Light of 589 nm lies above the direct gap, so the index there is the real part of a complex one, which we haven't tested and which can change fast with the wavelength. The mean index doesn't rise from 656 nm to 486, where it is 2.29 and 1.80, so it has no Abbe number.", "Sunlight (AM1.5G) offers 15.1 mA/cm² above the band gap of 1.98 eV, of which a film 500 nm thick on a mirror, with no reflection at its front, absorbs 13.3. With only the radiative loss of a perfect absorber with that gap, a film's efficiency would be 20.6%. That is as uncertain as the absorption near the edge.", "The shift exceeds the gap that it corrects, so the strength of the absorption near the edge is uncertain. Where that absorption is strong, the index is uncertain too, even at long wavelengths. In a magnet one shift for all transitions is crude, and those within an ion's own shell, which colour many such crystals, are missing.", "The remaining notes are on the crystal's structure and ground state.", "The magnetic order is undecided, since the lowest states are too close to rank with confidence."]}, "run_times": {"this_property": ["HSE06 single point with band energies (58 atoms, 12 k-points, bands at 3 k-points, spin-polarised): 3.8 min on 32 vCPUs (AMD EPYC).", "r²SCAN+U single point with independent-particle optics, 2 runs (58 atoms, 80 k-points, spin-polarised): 21 min (1 k-point for the optics, 120 empty bands) and 1.9 h (192 empty bands) on 16 vCPUs (AMD EPYC).", "Together these used 38 vCPU-hours."]}}